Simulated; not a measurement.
{"formula": "C12H10Dy2O16", "space_group": "P-1", "property": "relaxed structure and formation energy", "method": {"name": "r²SCAN+rVV10", "program": "our DFT code", "known_error": "On molecular and organic crystals with hydrogen in our tests, none with a Hubbard U, it put 14 formation energies 0.1 eV per atom below their measured enthalpies, and made volumes 5% too small, on average. Its competing phases and elements may have used one too. Put on one zero, their energies agreed within 0.13 meV per atom in nine of ten, but about one magnetic run in fifty ended in another state."}, "notes": ["The hull is built from a list of measured and predicted phases of these elements, in the same method. Most of those were relaxed by a learned potential and then loosely by DFT, which in a few left the potential's cell as it was.", "The formation energy leaves out zero-point energy, which matters with so much hydrogen.", "An organic compound can lie far above the hull and still keep, since its bonds change only over high barriers.", "The groups are judged by their atoms' distances, and leave out bonds to metals.", "A label such as H1 counts that element's sites, in the structure's order.", "Our list of phases has no other structure of this formula, so none was compared.", "Dy is calculated as trivalent, with its 4f electrons held in the core, so their moment and levels are left out. Its PAW file is pslibrary's, regenerated with an added f projector that was set by agreement with VASP.", "Holding 4f in the core leaves false steps in formation energy from one lanthanide to the next. In our tests against measurement, and relative to La₂O₃, the sesquioxides in plain r²SCAN are bound too weakly by 0.4 eV for each Pr, 0.25 for Nd and 0.1 for Sm, and too strongly by up to 0.1 for Tb to Er and 0.2 for Tm. Gd's and Lu's, with 4f in the valence, are 0.15 and 0.2 too weak on that scale. The steps are smaller in alloys. The energy above the hull mostly cancels these steps. A frozen 4f shell overstates the lanthanides' contraction. In our r²SCAN tests against measured cells, insulators' volumes were typically 2% too large with Pr or Nd and 1 to 2% too small with Dy to Tm, against 0.5% too large with Y, La or Lu.", "The gap in r²SCAN+rVV10 is usually too narrow, but the 4f levels that are left out, above all Pr's and Tb's, can really lie inside a wide gap, and make the real one narrower still."], "structure": {"cell": {"a": 6.016, "b": 8.541, "c": 8.862, "alpha": 110.51, "beta": 111.39, "gamma": 90.85}, "sites": [["Dy", "2i", 0.1937, 0.1473, 0.314], ["H", "2i", 0.0155, 0.1622, 0.6003], ["H", "2i", 0.1723, 0.7747, 0.5361], ["H", "2i", 0.2856, 0.8645, 0.9704], ["H", "2i", 0.2493, 0.5187, 0.171], ["H", "2i", 0.3121, 0.7765, 0.7881], ["C", "2i", 0.1808, 0.2061, 0.9361], ["C", "2i", 0.3519, 0.3555, 0.97], ["C", "2i", 0.3624, 0.5109, 0.0979], ["C", "2i", 0.3874, 0.5356, 0.51], ["C", "2i", 0.4919, 0.3439, 0.8714], ["C", "2i", 0.493, 0.8212, 0.2594], ["O", "2i", 0.0226, 0.8227, 0.5106], ["O", "2i", 0.041, 0.1212, 0.7787], ["O", "2i", 0.1802, 0.173, 0.0627], ["O", "2i", 0.1996, 0.8183, 0.8425], ["O", "2i", 0.1909, 0.4385, 0.4275], ["O", "2i", 0.4159, 0.9357, 0.2031], ["O", "2i", 0.4566, 0.1685, 0.5872], ["O", "2i", 0.4245, 0.6904, 0.609]], "relaxed_in": "r²SCAN+rVV10", "before_relaxation": {"source": "a measured one from the Crystallography Open Database", "space_group": "P-1", "cell": {"a": 6.207, "b": 8.586, "c": 8.889, "alpha": 110.94, "beta": 110.03, "gamma": 91.76}, "sites": [["Dy", "2i", 0.1904, 0.1469, 0.3152], ["H", "2i", 0.0105, 0.1465, 0.5691], ["H", "2i", 0.1589, 0.7924, 0.5251], ["H", "2i", 0.2661, 0.8592, 0.9409], ["H", "2i", 0.2698, 0.522, 0.1627], ["H", "2i", 0.2821, 0.7785, 0.7912], ["C", "2i", 0.1832, 0.2062, 0.9388], ["C", "2i", 0.3526, 0.3567, 0.9708], ["C", "2i", 0.3615, 0.5131, 0.0973], ["C", "2i", 0.3922, 0.5373, 0.5116], ["C", "2i", 0.4906, 0.3418, 0.8736], ["C", "2i", 0.4978, 0.8259, 0.2589], ["O", "2i", 0.0283, 0.8167, 0.5079], ["O", "2i", 0.0523, 0.1202, 0.784], ["O", "2i", 0.1835, 0.1747, 0.0649], ["O", "2i", 0.1879, 0.8102, 0.8367], ["O", "2i", 0.2026, 0.4426, 0.4369], ["O", "2i", 0.4033, 0.9326, 0.2026], ["O", "2i", 0.4262, 0.1556, 0.5842], ["O", "2i", 0.4315, 0.695, 0.6039]]}}, "values": {"formation_energy_eV_per_atom": -1.289, "energy_above_hull_meV_per_atom": 85, "band_gap_eV": 3.63, "gap_is_direct": false, "least_direct_gap_eV": 3.69, "density_g_per_cm3": 3.12, "volume_Å3_per_atom": 9.79, "magnetic_order_without_4f_moments": "none", "covalent_groups_of_non_metals_per_formula_unit": {"H2O": 4, "C10H2O8": 1, "C2O4": 1}, "dimensions_of_bonding": 3, "is_polar": false, "nearest_neighbours_Å": {"H–O": 0.97, "H–C": 1.09, "C–O": 1.24, "C–C": 1.39, "Dy–O": 2.29}, "neighbours": {"Dy": "8 O at 2.29 to 2.41 Å [DyO₈ triangular dodecahedron]", "H1 and H2": "1 O at 0.98 Å, facing 1 O at 1.69 to 1.70 Å (O–H···O 171 to 172°)", "H3 and H5": "1 O at 0.97 to 0.98 Å, facing 1 O at 1.78 to 1.87 Å (O–H···O 158 to 174°)", "H4": "1 C at 1.09 Å", "C1, C4 and C6": "2 O at 1.24 to 1.27 Å (123 to 127° apart) and 1 C at 1.50 to 1.54 Å", "C2 and C5": "3 C at 1.39 to 1.51 Å", "C3": "1 H at 1.09 Å and 2 C at 1.39 Å (C–C–C 121°)", "O1 and O4": "2 H at 0.97 to 0.98 Å (108 to 110° apart) and 1 Dy at 2.32 to 2.35 Å", "O2, O3, O5, O6, O7 and O8": "1 C at 1.24 to 1.27 Å and 1 Dy at 2.29 to 2.41 Å"}, "lowest_mixture_of_other_formulas": [{"formula": "H2O", "space_group": "R-3", "share_of_atoms": 0.375, "formation_energy_eV_per_atom": -1.067, "structure_is_from": "the Materials Project"}, {"formula": "Dy2(CO3)3", "space_group": "I2_13", "share_of_atoms": 0.35, "formation_energy_eV_per_atom": -2.484, "structure_is_by_analogy": true}, {"formula": "C", "share_of_atoms": 0.2}, {"formula": "CO2", "space_group": "Pa-3", "share_of_atoms": 0.075, "formation_energy_eV_per_atom": -1.384, "structure_is_from": "the Materials Project"}], "energy_above_that_mixture_meV_per_atom": 85}, "measured": ["Measured at an unlisted temperature: a = 6.207 Å, b = 8.586 Å, c = 8.889 Å, α = 110.94°, β = 110.03° and γ = 91.76° (Hou et al., CrystEngComm, 2011; COD 7205723). The relaxed volume is 4.3% smaller. In the measured cell, the relaxed fractional coordinates put every atom within 0.26 Å of its measured place.", "Measured: volume 10.23 Å³/atom (293 K, diffraction)."], "notes_on_the_results": {"notes": ["DFT reaches this structure both by itself and after a learned potential has taken the relaxation's first steps. No distortion of lower symmetry was looked for, except any that an order of spins or orbitals brings, so the crystal may be unstable against one.", "The formation energy is relative to hcp Dy (taken without spin, though weak 5d moments would lower it by about 20 meV per atom), H₂ molecules, graphite and O₂ molecules.", "No moments survive from a start with parallel spins.", "The band gap is indirect, from the zone-boundary point k = (0.5, −0.5, 0) to the zone-boundary point k = (0, 0.5, 0). The least direct gap lies at the zone-boundary point k = (0, 0.5, 0). Here k is in the reciprocal axes of the conventional cell."]}, "run_times": {"relaxation_and_ground_state": ["The learned potential PET-OMat, first guess at the structure, which DFT may not use (40 atoms): 19 s on 4 vCPUs (AMD EPYC).", "Our DFT code, r²SCAN+rVV10 single point, 3 runs (40 atoms): from 11 s (36 k-points, spin-polarised) to 19 s (120 k-points) on 16 vCPUs (AMD EPYC), summing to 43 s.", "Our DFT code, r²SCAN+rVV10 relaxation, 2 runs (40 atoms): 17 s (24 k-points, 9 steps) and 26 s (36 k-points, 10 steps) on 16 vCPUs (AMD EPYC).", "Our DFT code, r²SCAN+rVV10 single point with band energies, 2 runs (40 atoms, 36 k-points): 11 s (bands at 37 k-points) and 19 s (bands at 113 k-points) on 16 vCPUs (AMD EPYC).", "Together these used 32 vCPU-minutes."]}}